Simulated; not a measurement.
{"formula": "Cu2AuSi", "space_group": "Pmmm", "property": "relaxed structure and formation energy", "method": {"name": "r²SCAN", "program": "our DFT code", "known_error": "On alloys and other crystals with few anions or none in our tests, it missed measured formation enthalpies by 0.05 eV per atom and volumes by 1.5% on average. Its competing phases and elements may have used any of our builds. Put on one zero, their energies agreed within 0.13 meV per atom in nine of ten, but about one magnetic run in fifty ended in another state."}, "notes": ["A learned potential took the relaxation's first steps, and DFT finished it. No distortion of lower symmetry was looked for, except any that an order of spins or orbitals brings, so the crystal may be unstable against one.", "The values with spin–orbit coupling rest on a further run, with no atom moved. All the others leave it out. In our tests on six compounds, our DFT code and VASP differed by 0.01 eV per atom on average in the coupling's effect on the formation energy.", "The hull is built from a list of measured and predicted phases of these elements, in the same method. Most of those were relaxed by a learned potential and then loosely by DFT, which in a few left the potential's cell as it was.", "In our tests the cohesive energies of 22 transition metals missed by 0.4 eV per atom on average, and a compound carries its elements' errors in proportion.", "The states at the Fermi level are averaged over about 0.1 eV.", "The formation energy is relative to fcc Cu, fcc Au and diamond Si.", "Our list of phases has no other structure of this formula, so none was compared."], "values": {"formation_energy_eV_per_atom": 0.041, "energy_above_hull_meV_per_atom": 98, "cohesive_energy_eV_per_atom": 3.93, "band_gap_eV": 0.0, "states_at_fermi_level_per_eV_per_atom": 0.3, "unenhanced_sommerfeld_coefficient_mJ_per_K2_per_mol_of_atoms": 0.72, "density_g_per_cm3": 10.85, "volume_Å3_per_atom": 13.47, "magnetic_order": "none", "formation_energy_with_spin_orbit_eV_per_atom": 0.031, "band_gap_with_spin_orbit_eV": 0.0, "states_at_fermi_level_with_spin_orbit_per_eV_per_atom": 0.31, "dimensions_of_bonding": 3, "is_polar": false, "nearest_neighbours_Å": {"Cu–Cu": 2.42, "Cu–Si": 2.59, "Au–Si": 2.63}, "neighbours": {"Cu": "4 Cu (1 at 2.42, 1 at 2.84 and 2 at 2.90 Å), 4 Si at 2.59 Å and 4 Au at 2.69 Å [cuboctahedron]", "Au": "2 Si at 2.63 Å, 8 Cu at 2.69 Å and 2 Au at 2.90 Å [cuboctahedron]", "Si": "8 Cu at 2.59 Å, 2 Au at 2.63 Å and 2 Si at 2.90 Å [cuboctahedron]"}, "lowest_mixture_of_other_formulas": [{"formula": "Cu4Si", "space_group": "P2_13", "share_of_atoms": 0.625, "formation_energy_eV_per_atom": -0.081, "structure_is_from": "our own calculations"}, {"formula": "Au4Si", "space_group": "I-42m", "share_of_atoms": 0.312, "formation_energy_eV_per_atom": -0.019, "structure_is_from": "OQMD"}, {"formula": "Si", "share_of_atoms": 0.062}], "energy_above_that_mixture_meV_per_atom": 98}, "structure": {"cell": {"a": 2.902, "b": 3.529, "c": 5.261}, "sites": [["Cu", "2q", 0, 0, 0.2698], ["Au", "1f", 0.5, 0.5, 0], ["Si", "1h", 0.5, 0.5, 0.5]], "relaxed_in": "r²SCAN", "before_relaxation": {"source": "a calculated one from the Alexandria database", "space_group": "P2/m", "cell": {"a": 2.889, "b": 3.579, "c": 5.401, "beta": 90.76}, "sites": [["Cu", "2m", 0.4944, 0, 0.7282], ["Au", "1b", 0, 0.5, 0], ["Si", "1f", 0, 0.5, 0.5]]}}, "notes_on_the_results": {"notes": ["The crystal's relaxation began in space group P2/m with 4 atoms in the primitive cell, and ended within 0.03 Å of the higher symmetry of space group Pmmm.", "No lower state came from starting with parallel spins."]}, "run_times": {"relaxation_and_ground_state": ["The learned potential PET-MAD, first guess at the structure, which DFT may not use (4 atoms): 12 s on 4 vCPUs (AMD EPYC).", "Our DFT code, r²SCAN single point, 4 runs (4 atoms): from 5 s (180 k-points, spin-polarised) to 8 s (560 k-points, spin-polarised, light settings) on 4 vCPUs (AMD EPYC), summing to 26 s.", "Our DFT code, r²SCAN relaxation (4 atoms, 702 k-points, 8 steps): 13 s on 4 vCPUs (AMD EPYC).", "Our DFT code, r²SCAN relaxation (4 atoms, 3,744 k-points, 7 steps): 31 s on 16 vCPUs (Intel Xeon).", "Our DFT code, r²SCAN single point with band energies (4 atoms, 792 k-points, bands at 625 k-points): 8 s on 4 vCPUs (AMD EPYC).", "Our DFT code, r²SCAN single point with density of states (4 atoms, 2,592 k-points): 13 s on 4 vCPUs (AMD EPYC).", "Our DFT code, r²SCAN+SOC single point with density of states (4 atoms, 2,592 k-points): 20 s on 16 vCPUs (Intel Xeon).", "Together these used 18 vCPU-minutes."]}}